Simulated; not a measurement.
{"formula": "Ga2AsP", "space_group": "R3m", "property": "orbital make-up of the electronic states", "method": {"name": "r²SCAN, with Löwdin's projections of the states", "program": "our DFT code", "known_error": "In our tests on 61 crystals, our DFT code and VASP agreed within 0.05 eV on a centre and 1 point on a share nine times in ten, but another choice of orbitals often changes a share by 10 to 60% of itself, and typically moves a centre by 0.1 eV, or by 0.3 for an early metal's d and 0.7 for a metal's p."}, "notes": ["Our DFT code projects the states on free atoms' orbitals, made orthogonal by Löwdin's method, and our own script averages over energy, so counts and shares are approximate.", "A shell's centre is the mean energy of the middle 80% of its filled states, over all its element's atoms, and its marks are the means around their 10% and 90% points. Its count includes its share of the bonds, so a formally empty shell has one too.", "Energies are from the valence-band top, and states are counted down to −17 eV. A shell may have gaps between its marks, so its centre is a mean and needn't be a level. Weight in a distant band can pull a mark far out, and the centre too.", "The shares of the highest filled and the lowest empty state are means over any states that are degenerate with them. Those within 0.3 eV can differ, since a flatter band nearby can outweigh that state.", "The rest of the states lies in shells that aren't named, such as most elements' outer s, or in no orbital, as between the atoms.", "The remaining notes are on the crystal's structure and ground state.", "The gap in r²SCAN is typically 20 to 30% too narrow, by our tests."], "caution": "The crystal's structure or ground state is in some doubt; see the notes after the results.", "structure": {"cell": {"a": 3.93, "c": 19.261}, "sites": [["Ga", "3a", 0, 0, 0], ["Ga", "3a", 0, 0, 0.4952], ["As", "3a", 0, 0, 0.6224], ["P", "3a", 0, 0, 0.1226]], "relaxed_in": "r²SCAN", "starting_structure": "a calculated one from the Materials Project"}, "values": {"filled_shells": {"Ga 4s": {"electrons_per_atom": 1.0, "centre_eV": -7.19, "lower_mark_eV": -11.9, "upper_mark_eV": -3.7}, "Ga 4p": {"electrons_per_atom": 1.9, "centre_eV": null, "lower_mark_eV": null, "upper_mark_eV": -1.4}, "As 4s": {"electrons_per_atom": 1.4, "centre_eV": -10.98, "lower_mark_eV": -12.9, "upper_mark_eV": -6.5}, "As 4p": {"electrons_per_atom": 3.6, "centre_eV": -3.0, "lower_mark_eV": -6.5, "upper_mark_eV": -1.0}, "P 3p": {"electrons_per_atom": 3.7, "centre_eV": -3.33, "lower_mark_eV": -6.6, "upper_mark_eV": -1.3}}, "shares_within_0.3_eV_of_the_valence_band_top_percent": {"As 4p": 56, "P 3p": 27, "Ga 4p": 15, "the rest": 2}, "shares_within_0.3_eV_of_the_conduction_band_bottom_percent": {"Ga 4s": 30, "Ga 4p": 28, "P 3p": 10, "As 4s": 9, "As 4p": 4, "the rest": 19}, "shares_of_the_highest_filled_state_percent": {"As 4p": 62, "P 3p": 24, "Ga 4p": 12, "the rest": 2}, "shares_of_the_lowest_empty_state_percent": {"Ga 4s": 50, "Ga 4p": 8, "P 3p": 2, "As 4p": 2, "As 4s": 1, "the rest": 37}}, "ground_state": {"method": "r²SCAN", "program": "our DFT code", "energy_above_hull_meV_per_atom": 10, "magnetic_order": "none"}, "notes_on_the_results": {"notes": ["Part of Ga 4p lies far down, among the s bands, which pull its lower mark down to −11.3 eV, and can pull its centre too, which comes out at −4.69 eV, so neither is given as a value.", "The remaining notes are on the crystal's structure and ground state.", "Another structure of this formula, one from Alexandria in space group I-42d, lies 6 meV per atom below the crystal."]}, "run_times": {"this_property": ["Our DFT code, r²SCAN single point with density of states (4 atoms, 8×8×8 k-mesh, 17×17×17 k-mesh for the density of states): 38 s on 4 vCPUs (AMD EPYC)."]}}